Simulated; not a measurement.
{"formula": "KSc5Po8", "space_group": "C2/m", "property": "orbital make-up of the electronic states", "method": {"name": "r²SCAN+rVV10, with Löwdin's projections of the states", "program": "our DFT code", "known_error": "In our tests on 61 crystals, our DFT code and VASP agreed within 0.05 eV on a centre and 1 point on a share nine times in ten, but another choice of orbitals often changes a share by 10 to 60% of itself, and typically moves a centre by 0.1 eV, or by 0.3 for an early metal's d and 0.7 for a metal's p."}, "notes": ["Our DFT code projects the states on free atoms' orbitals, made orthogonal by Löwdin's method, and our own script averages over energy, so counts and shares are approximate.", "A shell's centre is the mean energy of the middle 80% of its filled states, over all its element's atoms, and its marks are the means around their 10% and 90% points. Its count includes its share of the bonds, so a formally empty shell has one too.", "Energies are from the valence-band top, and states are counted down to −17 eV. A shell may have gaps between its marks, so its centre is a mean and needn't be a level. Weight in a distant band can pull a mark far out, and the centre too.", "The shares of the highest filled and the lowest empty state are means over any states that are degenerate with them. Those within 0.3 eV can differ, since a flatter band nearby can outweigh that state.", "The rest of the states lies in shells that aren't named, such as most elements' outer s, or in no orbital, as between the atoms. Most metals' empty p shells aren't projected on, so their neighbours' counts and shares take in part of that weight.", "The d shell of Sc is wide enough to take in part of the neighbours' states, so its weight in the filled states can be too high.", "These states are calculated without spin–orbit coupling, which would split Po 6p, and could mix or swap the make-up of the band edges.", "The remaining notes are on the crystal's structure and ground state.", "Nearly all the compounds of Po from which the hull is built are copies of like elements' compounds, so a missing competing phase is likelier than usual.", "Without spin–orbit coupling, the gap in r²SCAN+rVV10 of a compound of Pb, Bi or Po can be far wider than the real one, as it is in PbTe and Bi₂Te₃.", "With spin–orbit coupling a gap in r²SCAN+rVV10 is usually too narrow, so it needn't be nearer the real one than the gap without."], "values": {"filled_shells": {"K 3p": {"electrons_per_atom": 6.0, "centre_eV": -15.42, "lower_mark_eV": -15.5, "upper_mark_eV": -15.4}, "Sc 3d": {"electrons_per_atom": 1.7, "centre_eV": -2.32, "lower_mark_eV": -6.6, "upper_mark_eV": -1.2}, "Po 6p": {"electrons_per_atom": 4.6, "centre_eV": -2.56, "lower_mark_eV": -4.2, "upper_mark_eV": -1.2}}, "shares_within_0.3_eV_of_the_valence_band_top_percent": {"Po 6p": 87, "Sc 3d": 11, "the rest": 2}, "shares_within_0.3_eV_of_the_conduction_band_bottom_percent": {"Sc 3d": 87, "Po 6p": 6, "the rest": 7}, "shares_of_the_highest_filled_state_percent": {"Po 6p": 96, "Sc 3d": 2, "the rest": 2}, "shares_of_the_lowest_empty_state_percent": {"Sc 3d": 84, "Po 6p": 4, "the rest": 12}}, "structure": {"cell": {"a": 21.873, "b": 4.242, "c": 10.416, "beta": 104.37}, "sites": [["K", "2a", 0, 0, 0], ["Sc", "2d", 0, 0.5, 0.5], ["Sc", "4i", 0.1541, 0, 0.4792], ["Sc", "4i", 0.2059, 0, 0.8457], ["Po", "4i", 0.0738, 0, 0.6717], ["Po", "4i", 0.2611, 0, 0.3411], ["Po", "4i", 0.3379, 0, -0.0005], ["Po", "4i", 0.4166, 0, 0.692]], "relaxed_in": "r²SCAN+rVV10", "starting_structure": "a guess, made by putting other elements into another crystal's structure, with its cell estimated from like compounds, by learned potentials and a fit to DFT's volumes"}, "ground_state": {"method": "r²SCAN+rVV10", "program": "our DFT code", "energy_above_hull_meV_per_atom": 2, "magnetic_order": "none"}, "notes_on_the_results": {"notes": ["The highest energy at which K 3p holds most of the states is −15.37 eV, and the next band begins 1.50 eV above that.", "The remaining notes are on the crystal's structure and ground state.", "Spin–orbit coupling takes the ground state's density of states at the Fermi level from 0.00 to 0.14 per eV per atom."]}, "run_times": {"this_property": ["Our DFT code, r²SCAN+rVV10 single point with density of states (14 atoms, 147 k-points, 1,014-point k-mesh for the density of states): 70 s on 16 vCPUs (AMD EPYC)."]}}